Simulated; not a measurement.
{"formula": "La6PdZn", "space_group": "I4/mmm", "property": "electric field gradients and quadrupole couplings", "method": {"name": "r²SCAN", "program": "our DFT code", "known_error": "These runs use our DFT code's usual PAW data, as the ground state did."}, "notes": ["The gradients are for atoms at rest. Vzz is the tensor's principal value of largest size. A coupling is the size of eQVzz/h, for the isotope's tabulated quadrupole moment Q (Stone, IAEA, INDC(NDS)-0833, 2021). A site's number counts its element's sites in the structure's order.", "The gradients are those of the magnetic state, whose order, uneven filling of the orbitals or slight distortion can give a site a gradient or an asymmetry that the structure's symmetry forbids. Where it makes a site's atoms differ, the largest is given. An NQR line leaves out the hyperfine field of that order, which would split it.", "The remaining notes are on the crystal's structure and ground state.", "r²SCAN can give a metal moments that are too large, or that the real one lacks, and can choose the wrong order."], "caution": "Some of these results are doubtful; see the notes after them.", "values": {"sites": {"La1": {"Vzz_1e21_V_per_m2": 2.25, "asymmetry": 0.0, "Vzz_axis": "along c", "isotope": "139La", "quadrupole_coupling_size_MHz": 11.2, "highest_NQR_line_MHz": 2.41}, "La2": {"Vzz_1e21_V_per_m2": 2.79, "asymmetry": 0.7, "Vzz_axis": "along c (towards a neighbouring La)", "isotope": "139La", "quadrupole_coupling_size_MHz": 13.9, "highest_NQR_line_MHz": 2.82}, "Pd": {"Vzz_1e21_V_per_m2": -1.85, "asymmetry": 0.0, "isotope": "105Pd", "quadrupole_coupling_size_MHz": 29.5, "highest_NQR_line_MHz": 8.84}, "Zn": {"Vzz_1e21_V_per_m2": -2.75, "asymmetry": 0.0, "isotope": "67Zn", "quadrupole_coupling_size_MHz": 8.11, "highest_NQR_line_MHz": 2.43}}}, "structure": {"cell": {"a": 5.33, "c": 17.933}, "sites": [["La", "4e", 0, 0, 0.2523], ["La", "8g", 0, 0.5, 0.1003], ["Pd", "2a", 0, 0, 0], ["Zn", "2b", 0, 0, 0.5]], "relaxed_in": "r²SCAN", "starting_structure": "a calculated one from the Alexandria database"}, "ground_state": {"method": "r²SCAN", "program": "our DFT code", "energy_above_hull_meV_per_atom": null, "magnetic_order": "antiferromagnetic"}, "notes_on_the_results": {"notes": ["The gradient at Pd is what is left of large parts that cancel. In our repeats of gradients over 0.3 × 10²¹ V/m² that passed our other checks, our DFT code's and VASP's sizes differed by over a quarter at 3 of 36 sites of Pd.", "At Pd and Zn, a coarser mesh of k-points may change the gradient by up to a quarter, or by 0.04 × 10²¹ V/m² where it is small.", "The remaining notes are on the crystal's structure and ground state.", "We don't give the energy above the hull, which is in doubt."]}, "run_times": {"this_property": ["Our DFT code, r²SCAN single point with electric field gradients (16 atoms, 392 k-points, spin-polarised): 2.7 min on 16 vCPUs (Intel Xeon).", "Our DFT code, r²SCAN single point with electric field gradients on a coarser k-mesh as a check (16 atoms, 196 k-points, spin-polarised): 8.3 min on 4 vCPUs (Intel Xeon).", "Together these used 77 vCPU-minutes."]}}